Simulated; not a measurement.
{"formula": "Ca3Ag3AsP2", "space_group": "P-62m", "property": "relaxed structure and formation energy", "method": {"name": "r²SCAN", "program": "dft", "known_error": "On compounds other than oxides and halides in our tests, it missed measured formation enthalpies by 0.06 eV per atom and volumes by 1.6% on average. Its competing phases and elements may have used one too. Put on one zero, their energies agreed within 0.13 meV per atom in nine of ten, but about one magnetic run in fifty ended in another state."}, "notes": ["A learned potential took the relaxation's first steps, and DFT finished it. No distortion of lower symmetry was looked for, except any that an order of spins or orbitals brings, so the crystal may be unstable against one.", "The hull is built from a list of measured and predicted phases of these elements, in the same method. Most of those were relaxed by a learned potential and then loosely by DFT, which in a few left the potential's cell as it was.", "In our tests the cohesive energies of 22 transition metals missed by 0.4 eV per atom on average, and a compound carries its elements' errors in proportion.", "Our list of phases has no other structure of this formula, so none was compared."], "caution": "Some of these results are doubtful; see the notes after them.", "values": {"formation_energy_eV_per_atom": -0.886, "energy_above_hull_meV_per_atom": 0, "cohesive_energy_eV_per_atom": 3.61, "band_gap_eV": 0.0, "states_at_fermi_level_per_eV_per_atom": 0.003, "unenhanced_sommerfeld_coefficient_mJ_per_K2_per_mol_of_atoms": 0.007, "density_g_per_cm3": 5.25, "volume_Å3_per_atom": 20.4, "magnetic_order": "none", "dimensions_of_bonding": 3, "is_polar": false, "nearest_neighbours_Å": {"Ag–P": 2.67, "Ag–As": 2.79, "Ca–As": 2.95}, "neighbours": {"Ca": "1 As at 2.95 Å, 4 P at 3.00 Å and 6 Ag (2 at 3.13 and 4 at 3.33 Å)", "Ag": "2 P at 2.67 Å, 2 As at 2.79 Å, 6 Ca (2 at 3.13 and 4 at 3.33 Å) and 2 Ag at 3.17 Å [AgP₂As₂ tetrahedron, angles 98 to 115°]", "As": "6 Ag at 2.79 Å and 3 Ca at 2.95 Å [AsAg₆Ca₃ tricapped trigonal prism]", "P": "3 Ag at 2.67 Å and 6 Ca at 3.00 Å [PAg₃Ca₆ tricapped trigonal prism]"}, "shortest_distances_of_other_pairs_Å": {"Ca–Ca": 3.69}, "lowest_mixture_of_other_formulas": [{"formula": "CaAgP", "space_group": "P-62m", "share_of_atoms": 0.667, "formation_energy_eV_per_atom": -0.876, "structure_is_from": "the Materials Project"}, {"formula": "CaAgAs", "space_group": "P-62m", "share_of_atoms": 0.333, "formation_energy_eV_per_atom": -0.902, "structure_is_from": "the Materials Project"}], "energy_above_that_mixture_meV_per_atom": -1}, "structure": {"cell": {"a": 7.087, "c": 4.22}, "sites": [["Ca", "3f", 0.4159, 0, 0], ["Ag", "3g", 0.7419, 0, 0.5], ["As", "1a", 0, 0, 0], ["P", "2d", "1/3", "2/3", 0.5]], "relaxed_in": "r²SCAN", "before_relaxation": {"source": "a calculated one from the Open Quantum Materials Database", "space_group": "P-62m", "cell": {"a": 7.128, "c": 4.235}, "sites": [["Ca", "3f", 0.4163, 0, 0], ["Ag", "3g", 0.7412, 0, 0.5], ["As", "1a", 0, 0, 0], ["P", "2d", "1/3", "2/3", 0.5]]}}, "notes_on_the_results": {"notes": ["The states at the Fermi level are averaged over about 0.1 eV. The mesh of k-points doesn't resolve so few, so they and the Sommerfeld coefficient are only rough.", "Through its 1 As and 4 P, Ca shares edges with 6 Ca and 6 Ag, and corners with 10 Ca (Ca–As/P–Ca 120 to 138°) and 6 Ag. Through its 2 As and 2 P, Ag shares edges with 6 Ca and 2 Ag, and corners with 6 Ca and 10 Ag (Ag–As/P–Ag 98 to 142°).", "The formation energy is relative to fcc Ca, fcc Ag, black As (not its usual form) and black P (measured enthalpies usually start from red P or else from white P, which lies higher).", "No moments survive from a start with parallel spins.", "Any gap is under 0.05 eV, as the valence and conduction bands touch or nearly do. They are at most 0.01 eV apart.", "Its bands, in r²SCAN, touch or overlap only slightly, and that functional can close a real gap."]}, "run_times": {"relaxation_and_ground_state": ["The learned potential PET-MAD, first guess at the structure, which DFT may not use (9 atoms): 12 s on 4 vCPUs (Intel Xeon).", "r²SCAN single point, 5 runs (9 atoms): from 9 s (96 k-points, light settings) to 25 s (96 k-points, spin-polarised) on 4 vCPUs (AMD EPYC), summing to 80 s.", "r²SCAN relaxation (9 atoms, 112 k-points, 5 steps): 21 s on 4 vCPUs (AMD EPYC).", "r²SCAN single point with band energies, 4 runs (9 atoms, 200 k-points): from 15 s (bands at 14 k-points) to 26 s (bands at 89 k-points) on 4 vCPUs (AMD EPYC), summing to 77 s.", "r²SCAN single point with band energies (9 atoms, 200 k-points, bands at 365 k-points): 11 s on 16 vCPUs (AMD EPYC).", "Together these used 16 vCPU-minutes."]}}